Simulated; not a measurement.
{"material": "Al3Ta", "structure_type": "D022", "space_group": "I4/mmm (139)", "method": "Plane-wave PAW DFT, on a perfect, fully ordered crystal. r²SCAN, PBEsol and RPBE each relaxed it at 0 K within its space group, and searched its primitive cell for a lower electronic or magnetic state. Each keeps its own lattice. The main method is r²SCAN, whose lattice and moments any further method takes, with no such search. Spin–orbit coupling is left out unless it's named. Each film or square line is a flawless single crystal at 295 K, with the bulk's bands, and with walls that are assumed to scatter every electron diffusely. Grain boundaries, liners, surface states and confinement are left out, so the narrowest widths only show that model's limit. It's solved in the relaxation-time approximation, in which each state takes the transport time of the nearest patch of the Fermi surface in the bulk's full Boltzmann solution for scattering by phonons. A mean is over 192 evenly spread orientations, as for long grains in series.", "lab_check": "This model passed its lab check on elemental metals' films. With diffuse faces the main method differed from 16 measured rises in resistivity of thin single-crystal films, of 6 elemental metals and nearly all from one laboratory, by 39% on average (12 too low), where our limit for passing is 50%, and gave about half of the one magnet's. It differed from 12 less certain values by a factor of 1.5 on average. An earlier study of this model missed a stricter limit on more films. Lines are unchecked. No compound has a firm check.", "conventional_cell_by_method": {"r²SCAN": {"a_A": 3.8353, "c_A": 8.5044}, "PBEsol": {"a_A": 3.8278, "c_A": 8.5004}, "RPBE": {"a_A": 3.8829, "c_A": 8.6138}}, "primitive_cell_in_r²SCAN": {"vectors_A": [[-1.9176, 1.9176, 4.2522], [1.9176, -1.9176, 4.2522], [1.9176, 1.9176, -4.2522]], "fractional_sites": [["Ta", 0.0, 0.0, 0.0], ["Al", 0.5, 0.5, 0.0], ["Al", 0.25, 0.75, 0.5], ["Al", 0.75, 0.25, 0.5]]}, "largest_difference_from_a_fuller_solution_on_the_Cartesian_axes_at_5_to_20_nm_percent": {"r²SCAN": 1.0, "PBEsol": 1.1, "RPBE": 1.0, "r²SCAN with spin–orbit coupling": 1.0}, "widths_nm": [2, 3, 4, 5, 7, 10, 15, 20, 30, 50], "mean_resistivity_uohm_cm": {"r²SCAN": {"bulk": 23.7, "film": [147.0, 112.0, 93.8, 81.9, 67.6, 56.0, 46.3, 41.0, 35.5, 30.7], "line": [325.0, 229.0, 180.0, 151.0, 116.0, 89.9, 68.8, 57.9, 46.6, 37.4]}, "PBEsol": {"bulk": 23.3, "film": [138.0, 106.0, 88.1, 77.1, 63.7, 52.9, 43.9, 39.1, 33.9, 29.6], "line": [301.0, 212.0, 167.0, 140.0, 108.0, 83.8, 64.3, 54.3, 44.0, 35.6]}, "RPBE": {"bulk": 26.4, "film": [143.0, 110.0, 92.1, 80.9, 67.3, 56.3, 47.1, 42.2, 37.0, 32.7], "line": [305.0, 216.0, 171.0, 143.0, 111.0, 87.0, 67.4, 57.4, 47.1, 38.6]}, "r²SCAN with spin–orbit coupling": {"bulk": 33.5, "film": [196.0, 150.0, 126.0, 110.0, 91.2, 76.1, 63.3, 56.4, 49.1, 42.8], "line": [420.0, 297.0, 235.0, 197.0, 153.0, 119.0, 92.0, 78.0, 63.5, 51.5]}}, "least_and_most_of_the_orientations_tried_in_r²SCAN_uohm_cm": {"film": {"5 nm": [57.2, 104.0], "10 nm": [41.5, 67.1], "20 nm": [32.8, 46.4]}, "line": {"5 nm": [105.0, 175.0], "10 nm": [68.9, 101.0], "20 nm": [48.8, 62.8]}}, "by_top_face_in_r²SCAN_uohm_cm": {"(001), with the current along [100]": {"film": {"5 nm": 57.2, "10 nm": 41.5, "20 nm": 32.8}, "line": {"5 nm": 143.0, "10 nm": 85.2, "20 nm": 55.1}}, "(001), with the current at right angles to [100]": {"film": {"5 nm": 57.2, "10 nm": 41.5, "20 nm": 32.8}, "line": {"5 nm": 143.0, "10 nm": 85.2, "20 nm": 55.1}}, "(100), with the current along [010]": {"film": {"5 nm": 92.1, "10 nm": 61.5, "20 nm": 43.7}, "line": {"5 nm": 143.0, "10 nm": 85.3, "20 nm": 55.1}}, "(100), with the current at right angles to [010]": {"film": {"5 nm": 66.8, "10 nm": 48.8, "20 nm": 38.0}, "line": {"5 nm": 105.0, "10 nm": 68.9, "20 nm": 48.8}}, "(110), with the current along [1-11]": {"film": {"5 nm": 69.5, "10 nm": 50.0, "20 nm": 38.4}, "line": {"5 nm": 136.0, "10 nm": 84.3, "20 nm": 56.2}}, "(110), with the current at right angles to [1-11]": {"film": {"5 nm": 77.5, "10 nm": 53.8, "20 nm": 39.9}, "line": {"5 nm": 170.0, "10 nm": 99.1, "20 nm": 62.0}}, "(101), with the current along [010]": {"film": {"5 nm": 88.9, "10 nm": 59.7, "20 nm": 42.8}, "line": {"5 nm": 143.0, "10 nm": 85.5, "20 nm": 55.3}}, "(101), with the current at right angles to [010]": {"film": {"5 nm": 76.3, "10 nm": 54.1, "20 nm": 40.9}, "line": {"5 nm": 126.0, "10 nm": 79.3, "20 nm": 53.8}}, "(111), with the current along [1-10]": {"film": {"5 nm": 81.8, "10 nm": 55.8, "20 nm": 40.6}, "line": {"5 nm": 130.0, "10 nm": 78.9, "20 nm": 52.0}}, "(111), with the current at right angles to [1-10]": {"film": {"5 nm": 72.5, "10 nm": 51.9, "20 nm": 39.8}, "line": {"5 nm": 115.0, "10 nm": 73.7, "20 nm": 51.2}}}, "mean_resistivity_of_a_10_nm_line": {"range_across_methods_as_percent_of_their_mean": 37.0, "over_copper's_in_the_same_functional": {"r²SCAN": 11.1, "PBEsol": 10.4, "RPBE": 10.0, "r²SCAN with spin–orbit coupling": 14.7}}, "mean_resistivity_of_a_5_nm_line": {"range_across_methods_as_percent_of_their_mean": 36.0, "over_copper's_in_the_same_functional": {"r²SCAN": 10.4, "PBEsol": 9.74, "RPBE": 9.28, "r²SCAN with spin–orbit coupling": 13.6}}, "run_times": ["r²SCAN relaxation of the crystal, with a search for lower electronic states, in the DFT code (4 atoms): 197 s on 16 vCPUs (AMD EPYC).", "PBEsol relaxation of the crystal, with a search for lower electronic states, in the DFT code (4 atoms): 110 s on 32 vCPUs (AMD EPYC).", "RPBE relaxation of the crystal, with a search for lower electronic states, in the DFT code (4 atoms): 129 s on 32 vCPUs (AMD EPYC).", "r²SCAN phonons and phonon-limited resistivity, in the DFT code (4 atoms): 1,042 s on 32 vCPUs (AMD EPYC).", "PBEsol phonons and phonon-limited resistivity, in the DFT code (4 atoms): 649 s on 32 vCPUs (AMD EPYC).", "RPBE phonons and phonon-limited resistivity, in the DFT code (4 atoms): 687 s on 32 vCPUs (AMD EPYC).", "r²SCAN with spin–orbit coupling phonons and phonon-limited resistivity, in the DFT code (4 atoms): 7,145 s on 32 vCPUs (AMD EPYC)."]}